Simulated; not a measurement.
{"formula": "Na3P4", "space_group": "R-3c", "property": "orbital make-up of the electronic states", "method": {"name": "r²SCAN, with Löwdin's projections of the states", "program": "our DFT code", "known_error": "In our tests on 61 crystals, our DFT code and VASP agreed within 0.05 eV on a centre and 1 point on a share nine times in ten, but another choice of orbitals often changes a share by 10 to 60% of itself, and typically moves a centre by 0.1 eV, or by 0.3 for an early metal's d and 0.7 for a metal's p."}, "notes": ["Our DFT code projects the states on free atoms' orbitals, made orthogonal by Löwdin's method, and our own script averages over energy, so counts and shares are approximate.", "A shell's centre is the mean energy of the middle 80% of its filled states, over all its element's atoms, and its marks are the means around their 10% and 90% points. Its count includes its share of the bonds, so a formally empty shell has one too.", "Energies are from the valence-band top, and states are counted down to −17 eV. A shell may have gaps between its marks, so its centre is a mean and needn't be a level. Weight in a distant band can pull a mark far out, and the centre too.", "The shares of the highest filled and the lowest empty state are means over any states that are degenerate with them. Those within 0.3 eV can differ, since a flatter band nearby can outweigh that state.", "The remaining notes are on the crystal's structure and ground state.", "The gap in r²SCAN is typically 20 to 30% too narrow, by our tests."], "caution": "Some of these results are doubtful; see the notes after them.", "structure": {"cell": {"a": 8.431, "c": 31.936}, "sites": [["Na", "36f", -0.0003, 0.3973, 0.3677], ["P", "12c", 0, 0, 0.0863], ["P", "36f", 0.0195, 0.2574, 0.8902]], "relaxed_in": "r²SCAN", "starting_structure": "a calculated one from the Open Quantum Materials Database"}, "values": {"filled_shells": {"P 3p": {"electrons_per_atom": 3.8, "centre_eV": -3.1, "lower_mark_eV": -8.1, "upper_mark_eV": -0.5}}, "shares_within_0.3_eV_of_the_valence_band_top_percent": {"P 3p": 87, "the rest": 13}, "shares_within_0.3_eV_of_the_conduction_band_bottom_percent": {"P 3p": 41, "the rest": 59}, "shares_of_the_highest_filled_state_percent": {"P 3p": 89, "the rest": 11}, "shares_of_the_lowest_empty_state_percent": {"P 3p": 47, "the rest": 53}}, "ground_state": {"method": "r²SCAN", "program": "our DFT code", "energy_above_hull_meV_per_atom": 44, "magnetic_order": "none"}, "notes_on_the_results": {"notes": ["The rest of the states lies in shells that aren't named, such as most elements' outer s, or in no orbital, as between the atoms. At the conduction-band bottom it is so large that the named shells are a poor description. Most metals' empty p shells aren't projected on, so their neighbours' counts and shares take in part of that weight."]}, "run_times": {"this_property": ["Our DFT code, r²SCAN single point with density of states (28 atoms, 4×4×4 k-mesh, 8×8×8 k-mesh for the density of states): 32 s on 16 vCPUs (AMD EPYC)."]}}